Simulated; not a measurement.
{"formula": "BaGe2Te4", "space_group": "I4/m", "property": "optical response and colour of a metal", "method": {"name": "r²SCAN+rVV10", "program": "dft", "known_error": "In our tests on 21 metals, its reflectance near 633 nm missed the measured one by 4 percentage points in the median, but by 19 to 28 in copper, TiN and AuAl₂, and in an earlier test by 38 in VN."}, "notes": ["The spectrum is that of independent particles, without local fields or spin–orbit coupling. The free electrons' damping isn't calculated, but taken as 0.1 eV. The transitions between bands are smeared by 0.1 eV, and their lifetimes, which would smooth peaks and dips, are left out.", "A reflectance is a flat surface's at normal incidence, and the colour is that of its mirror reflection in daylight. They and ε are means over polarisations. The film is free-standing and has that mean ε, and the sunlight is AM1.5G. The sphere is far smaller than the wavelength, and a value for a range is a mean over photon energy.", "The lowest plasmon is taken as the first energy at which ε₁ rises through zero with an ε₂ under 2, or under 5 if that zero is sharp. The strongest peak of energy loss can lie far higher. Over 8 eV ε₁ often grazes zero, so the plasmon can be many eV wide, and another zero could have counted. Its energy hasn't been tested against measurement."], "values": {"unscreened_plasma_energy_of_free_electrons_eV": 2.73, "least_unscreened_plasma_energy_over_polarisations_eV": 2.2, "polarisation_of_plasmon_and_onset": "along c", "lowest_plasmon_eV": 11.77, "interband_onset_eV": null, "reflectance_percent": {"450 nm": 39, "550 nm": 37, "633 nm": 32, "650 nm": 32}, "permittivity_at_633_nm": {"ε1": 9.6, "ε2": 6.5}, "interband_ε2": {"0.5 eV": 11, "0.75 eV": 6.5, "1 eV": 7.1, "1.25 eV": 6.5, "1.5 eV": 4.8, "2 eV": 6.4, "3 eV": 10, "5 eV": 11}, "colour_CIELAB": {"L*": 66, "a*": -3, "b*": -3, "C*": 5}, "sunlight_absorbed_by_an_opaque_piece_percent": 65, "daylight_through_a_10_nm_film_percent": 41, "width_of_hyperbolic_range_eV": 0.0, "absorption_of_a_small_sphere_in_water_um2_per_um3": {"400 to 700 nm": 11, "700 to 1350 nm": 6.2}, "mean_interband_ε2_from_800_to_2500_nm": 6.8}, "structure": {"cell": {"a": 8.59, "c": 6.553}, "sites": [["Ba", "2a", 0, 0, 0], ["Ge", "4d", 0, 0.5, 0.25], ["Te", "8h", 0.2072, 0.3559, 0]], "relaxed_in": "r²SCAN+rVV10", "starting_structure": "a calculated one from the Alexandria database"}, "ground_state": {"method": "r²SCAN+rVV10", "program": "dft", "energy_above_hull_meV_per_atom": 123, "magnetic_order": "none"}, "notes_on_the_results": {"notes": ["The free electrons' plasma energy is 2.73 eV (2.2 across c and 3.6 along c). The plasmon is given for light polarised along c, where the crystal conducts best. That polarisation's ε₁ first rises through zero at 0.95 eV, but with an ε₂ of 6.8 that is too damped to count as a plasmon. The lowest zero that is sharp, or has little loss, is the plasmon at 11.77 eV.", "Up to 8 eV, the mean ε₂ of the transitions between bands has local peaks of 11 at 2.5 eV and 11 at 4.5 eV. For light polarised along c, the ε₂ of the transitions between bands is already over 1 at 0.3 eV, the lowest energy that is looked at, so no onset is given. A clear window, in which it stays under 1 just above the plasmon, is looked for only where the plasmon lies under 5 eV.", "At 633 nm, depending on the polarisation, it reflects 31% across c and 35% along c, a contrast of 4 points.", "Between 0.5 and 5 eV, a small sphere of it in water absorbs with its most prominent peak at 0.90 eV, where its cross-section for each volume is 8.0 μm² per μm³ and ε is −2.0 + 7.2i for the polarisation that absorbs most. By 5 eV that cross-section has risen further, to 45. The sphere's plasmon needs ε₁ near −3.5 and a small ε₂.", "From 4.69 eV to 5.13 eV, ε₁ is negative for one polarisation and positive for another, and that is the widest of several such stretches. But to count as hyperbolic it has to be larger in size than ε₂ in both, and no such range is 0.05 eV wide. Within that stretch it comes nearest at 4.82 eV, where ε is 1.6 + 11i across c and −1.9 + 13i along c."]}, "run_times": {"this_property": ["r²SCAN+rVV10 single point with independent-particle optics (7 atoms, 256 k-points, 128-point k-mesh for the optics, 122 bands, k·p interpolation between the k-points): 1.9 min on 4 vCPUs (Intel Xeon)."]}}